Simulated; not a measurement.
{"material": "amorphous Ti₀.₈Mg₀.₂O₁.₈ on GaN", "family": "amorphous insulators on GaN and silicon carbide", "design": {"channel": "GaN", "host": "Ti", "guest": "Mg", "share": 0.2, "nitrogen": 0}, "what": "one periodic stack of amorphous Ti₀.₈Mg₀.₂O₁.₈ and GaN(0001), with two interfaces", "formula": "Ga120Mg8Ti32H18N120O81", "method": "Quenched from the melt with the learned potential PET-MAD, and partly relaxed in r²SCAN with the channel's inner planes held. The barriers use this stack's line-up, HSE06 edges for the channel, and dielectric-dependent PBE0 edges for the vibrating glass. The channel is two mirrored halves, whose backs are capped with hydrogen and face each other across a gap.", "check_against_measurements": {"summary": "Barriers for holes were compared with 18 photoemission values from three groups, mostly of simple oxides on GaN. A change of insulator within one group's values was 0.63 eV off, against 1.03 eV for predicting no change, but among the metal oxides alone it was hardly better than predicting no change. Barriers for electrons failed the same check (1.6 eV off, no better than no change), and oxynitrides, the interface's own dipole and the other properties are unchecked.", "properties": {"barrier for holes": {"bar": "missed, with an error in a change of 0.63 eV, where 0.5 was allowed and predicting no change gives 1.03", "least_change_taken_as_resolved": "0.65 eV"}}, "failed": {"barrier for electrons": "an error in a change of 1.63 eV, against a bar of 0.50 and 1.60 for predicting no change"}}, "known_limit": "Against 12 measured cases on GaN and SiC, ten of this method's conduction edges were within about 0.8 eV, as often high as low. MgO's was about 3 eV too low, and that of an oxide of Al and Ti 1.5 eV too high. So a change in the barrier for electrons between insulators was no better than predicting none.", "caveats": ["By our own rule, a cell is partly crystallised if its cations' strongest Bragg peak is over half a perfect crystal's. Glassy ones have 0.15 to 0.4 of it, and some lie between.", "The hybrid's gaps of these glasses can miss those of real films by about 2 eV either way. Silica's is 9.9 eV against a measured 8.9 (Afanas'ev and Stesmans, 2000), and MgO's barriers on GaN are 2.3 eV for holes and 0.1 for electrons, against a measured 1.2 and 2.8 (Supardan and colleagues, 2019)."], "against_photoemission": "This very pair wasn't compared. In the check's TiO₂ on GaN, the insulator's conduction edge over the channel's valence edge is 0.53 eV above one group's measured value, and the barrier for holes is 0.34 eV above one group's measured value. This design may miss by another amount.", "quench_ps": 13.8, "partly_crystallised": false, "strongest_bragg_peak_of_the_cations": 0.377, "barriers_ev": {"electrons": 0.701, "holes": 1.094}, "r2scan_gap_at_one_k_point_ev": 2.294, "largest_force_left_ev_angstrom": 0.085, "structure_from_learned_potential": {"lattice_angstrom": [[9.567, 5.524, 0.0], [-9.567, 5.524, 0.0], [0.0, 0.0, 45.298]], "sites_fractional": [["Ga", 0.0022, 0.5033, 0.6185], ["Ga", 0.1706, 0.8375, 0.6218], ["Ga", 0.0037, 0.0035, 0.6181], ["Ga", 0.1699, 0.3357, 0.6202], ["Ga", 0.3363, 0.6702, 0.6208], ["Ga", 0.3335, 0.1668, 0.6193], ["Ga", 0.4984, 0.5003, 0.6198], ["Ga", 0.6668, 0.8322, 0.6184], ["Ga", 0.5019, 0.9998, 0.619], ["Ga", 0.6685, 0.334, 0.6178], ["Ga", 0.8333, 0.667, 0.6168], ["Ga", 0.8331, 0.165, 0.6199], ["N", 0.1703, 0.6709, 0.6059], ["N", 0.3355, 0.0014, 0.6054], ["N", 0.1707, 0.1716, 0.6043], ["N", 0.334, 0.5033, 0.6056], ["N", 0.5008, 0.8336, 0.6048], ["N", 0.5002, 0.3346, 0.6054], ["N", 0.6649, 0.6648, 0.6042], ["N", 0.834, 0.9992, 0.6052], ["N", 0.6678, 0.1663, 0.6052], ["N", 0.8351, 0.5004, 0.6037], ["N", 0.0035, 0.8349, 0.6058], ["N", 0.001, 0.3336, 0.6064], ["Ga", 0.1678, 0.668, 0.5627], ["Ga", 0.3334, 1.0, 0.5624], ["Ga", 0.1678, 0.168, 0.5619], ["Ga", 0.3335, 0.5007, 0.5625], ["Ga", 0.4996, 0.8329, 0.5621], ["Ga", 0.4997, 0.3336, 0.5622], ["Ga", 0.6658, 0.6661, 0.5617], ["Ga", 0.8333, 0.9998, 0.5621], ["Ga", 0.6667, 0.1662, 0.5621], ["Ga", 0.8337, 0.4999, 0.5614], ["Ga", 0.0014, 0.8337, 0.5623], ["Ga", 0.0003, 0.3332, 0.5627], ["N", 0.0, 0.5, 0.5479], ["N", 0.1667, 0.8333, 0.5479], ["N", 0.0, 0.0, 0.5479], ["N", 0.1667, 0.3333, 0.5479], ["N", 0.3333, 0.6667, 0.5479], ["N", 0.3333, 0.1667, 0.5479], ["N", 0.5, 0.5, 0.5479], ["N", 0.6667, 0.8333, 0.5479], ["N", 0.5, 0.0, 0.5479], ["N", 0.6667, 0.3333, 0.5479], ["N", 0.8333, 0.6667, 0.5479], ["N", 0.8333, 0.1667, 0.5479], ["Ga", 0.0, 0.5, 0.5047], ["Ga", 0.1667, 0.8333, 0.5047], ["Ga", 0.0, 0.0, 0.5047], ["Ga", 0.1667, 0.3333, 0.5047], ["Ga", 0.3333, 0.6667, 0.5047], ["Ga", 0.3333, 0.1667, 0.5047], ["Ga", 0.5, 0.5, 0.5047], ["Ga", 0.6667, 0.8333, 0.5047], ["Ga", 0.5, 0.0, 0.5047], ["Ga", 0.6667, 0.3333, 0.5047], ["Ga", 0.8333, 0.6667, 0.5047], ["Ga", 0.8333, 0.1667, 0.5047], ["N", 0.1667, 0.6667, 0.4906], ["N", 0.3333, 1.0, 0.4906], ["N", 0.1667, 0.1667, 0.4906], ["N", 0.3333, 0.5, 0.4906], ["N", 0.5, 0.8333, 0.4906], ["N", 0.5, 0.3333, 0.4906], ["N", 0.6667, 0.6667, 0.4906], ["N", 0.8333, 1.0, 0.4906], ["N", 0.6667, 0.1667, 0.4906], ["N", 0.8333, 0.5, 0.4906], ["N", 0.0, 0.8333, 0.4906], ["N", 1.0, 0.3333, 0.4906], ["Ga", 0.1667, 0.6667, 0.4474], ["Ga", 0.3333, 1.0, 0.4474], ["Ga", 0.1667, 0.1667, 0.4474], ["Ga", 0.3333, 0.5, 0.4474], ["Ga", 0.5, 0.8333, 0.4474], ["Ga", 0.5, 0.3333, 0.4474], ["Ga", 0.6667, 0.6667, 0.4474], ["Ga", 0.8333, 1.0, 0.4474], ["Ga", 0.6667, 0.1667, 0.4474], ["Ga", 0.8333, 0.5, 0.4474], ["Ga", 0.0, 0.8333, 0.4474], ["Ga", 1.0, 0.3333, 0.4474], ["N", 0.0, 0.5, 0.4333], ["N", 0.1667, 0.8333, 0.4333], ["N", 0.0, 0.0, 0.4333], ["N", 0.1667, 0.3333, 0.4333], ["N", 0.3333, 0.6667, 0.4333], ["N", 0.3333, 0.1667, 0.4333], ["N", 0.5, 0.5, 0.4333], ["N", 0.6667, 0.8333, 0.4333], ["N", 0.5, 0.0, 0.4333], ["N", 0.6667, 0.3333, 0.4333], ["N", 0.8333, 0.6667, 0.4333], ["N", 0.8333, 0.1667, 0.4333], ["Ga", 0.0, 0.5, 0.3901], ["Ga", 0.1667, 0.8333, 0.3901], ["Ga", 0.0, 0.0, 0.3901], ["Ga", 0.1667, 0.3333, 0.3901], ["Ga", 0.3333, 0.6667, 0.3901], ["Ga", 0.3333, 0.1667, 0.3901], ["Ga", 0.5, 0.5, 0.3901], ["Ga", 0.6667, 0.8333, 0.3901], ["Ga", 0.5, 0.0, 0.3901], ["Ga", 0.6667, 0.3333, 0.3901], ["Ga", 0.8333, 0.6667, 0.3901], ["Ga", 0.8333, 0.1667, 0.3901], ["N", 0.1667, 0.6667, 0.3759], ["N", 0.3333, 1.0, 0.3759], ["N", 0.1667, 0.1667, 0.3759], ["N", 0.3333, 0.5, 0.3759], ["N", 0.5, 0.8333, 0.3759], ["N", 0.5, 0.3333, 0.3759], ["N", 0.6667, 0.6667, 0.3759], ["N", 0.8333, 1.0, 0.3759], ["N", 0.6667, 0.1667, 0.3759], ["N", 0.8333, 0.5, 0.3759], ["N", 0.0, 0.8333, 0.3759], ["N", 1.0, 0.3333, 0.3759], ["H", 0.3333, 1.0, 0.3534], ["H", 0.1667, 0.1667, 0.3534], ["H", 0.3333, 0.5, 0.3534], ["H", 0.5, 0.8333, 0.3534], ["H", 0.6667, 0.6667, 0.3534], ["H", 0.6667, 0.1667, 0.3534], ["H", 0.8333, 0.5, 0.3534], ["H", 0.0, 0.8333, 0.3534], ["H", 1.0, 0.3333, 0.3534], ["Ga", 0.0038, 0.4998, 0.9993], ["Ga", 0.1632, 0.8296, 0.0002], ["Ga", 0.0026, 0.0004, 0.0004], ["Ga", 0.1658, 0.3325, 0.0014], ["Ga", 0.3338, 0.6691, 0.9996], ["Ga", 0.3347, 0.1693, 0.0014], ["Ga", 0.4999, 0.4988, 0.0023], ["Ga", 0.6627, 0.8305, 0.0013], ["Ga", 0.5027, 0.9999, 0.0008], ["Ga", 0.665, 0.3331, 0.9989], ["Ga", 0.8313, 0.6689, 0.9989], ["Ga", 0.8355, 0.1698, 0.9995], ["N", 0.1666, 0.6656, 0.0147], ["N", 0.3326, 0.9989, 0.0129], ["N", 0.1671, 0.1671, 0.0154], ["N", 0.3327, 0.5012, 0.0136], ["N", 0.4984, 0.8328, 0.0155], ["N", 0.5019, 0.3334, 0.0154], ["N", 0.6667, 0.6662, 0.0153], ["N", 0.833, 0.0004, 0.0126], ["N", 0.6688, 0.1693, 0.014], ["N", 0.8348, 0.5013, 0.0117], ["N", 0.9979, 0.832, 0.0143], ["N", 0.9999, 0.3335, 0.0149], ["Ga", 0.1667, 0.6663, 0.0573], ["Ga", 0.3332, 0.9995, 0.0569], ["Ga", 0.1667, 0.1667, 0.0578], ["Ga", 0.3331, 0.5006, 0.0572], ["Ga", 0.4994, 0.8329, 0.0578], ["Ga", 0.5007, 0.3332, 0.0579], ["Ga", 0.6673, 0.6668, 0.0577], ["Ga", 0.8335, 0.0004, 0.0568], ["Ga", 0.6673, 0.1674, 0.0571], ["Ga", 0.8337, 0.5004, 0.0562], ["Ga", 0.9996, 0.8329, 0.0572], ["Ga", 0.9998, 0.3335, 0.0575], ["N", 0.0, 0.5, 0.0715], ["N", 0.1667, 0.8333, 0.0715], ["N", 0.0, 0.0, 0.0715], ["N", 0.1667, 0.3333, 0.0715], ["N", 0.3333, 0.6667, 0.0715], ["N", 0.3333, 0.1667, 0.0715], ["N", 0.5, 0.5, 0.0715], ["N", 0.6667, 0.8333, 0.0715], ["N", 0.5, 0.0, 0.0715], ["N", 0.6667, 0.3333, 0.0715], ["N", 0.8333, 0.6667, 0.0715], ["N", 0.8333, 0.1667, 0.0715], ["Ga", 0.0, 0.5, 0.1147], ["Ga", 0.1667, 0.8333, 0.1147], ["Ga", 0.0, 0.0, 0.1147], ["Ga", 0.1667, 0.3333, 0.1147], ["Ga", 0.3333, 0.6667, 0.1147], ["Ga", 0.3333, 0.1667, 0.1147], ["Ga", 0.5, 0.5, 0.1147], ["Ga", 0.6667, 0.8333, 0.1147], ["Ga", 0.5, 0.0, 0.1147], ["Ga", 0.6667, 0.3333, 0.1147], ["Ga", 0.8333, 0.6667, 0.1147], ["Ga", 0.8333, 0.1667, 0.1147], ["N", 0.1667, 0.6667, 0.1288], ["N", 0.3333, 1.0, 0.1288], ["N", 0.1667, 0.1667, 0.1288], ["N", 0.3333, 0.5, 0.1288], ["N", 0.5, 0.8333, 0.1288], ["N", 0.5, 0.3333, 0.1288], ["N", 0.6667, 0.6667, 0.1288], ["N", 0.8333, 1.0, 0.1288], ["N", 0.6667, 0.1667, 0.1288], ["N", 0.8333, 0.5, 0.1288], ["N", 0.0, 0.8333, 0.1288], ["N", 1.0, 0.3333, 0.1288], ["Ga", 0.1667, 0.6667, 0.172], ["Ga", 0.3333, 1.0, 0.172], ["Ga", 0.1667, 0.1667, 0.172], ["Ga", 0.3333, 0.5, 0.172], ["Ga", 0.5, 0.8333, 0.172], ["Ga", 0.5, 0.3333, 0.172], ["Ga", 0.6667, 0.6667, 0.172], ["Ga", 0.8333, 1.0, 0.172], ["Ga", 0.6667, 0.1667, 0.172], ["Ga", 0.8333, 0.5, 0.172], ["Ga", 0.0, 0.8333, 0.172], ["Ga", 1.0, 0.3333, 0.172], ["N", 0.0, 0.5, 0.1861], ["N", 0.1667, 0.8333, 0.1861], ["N", 0.0, 0.0, 0.1861], ["N", 0.1667, 0.3333, 0.1861], ["N", 0.3333, 0.6667, 0.1861], ["N", 0.3333, 0.1667, 0.1861], ["N", 0.5, 0.5, 0.1861], ["N", 0.6667, 0.8333, 0.1861], ["N", 0.5, 0.0, 0.1861], ["N", 0.6667, 0.3333, 0.1861], ["N", 0.8333, 0.6667, 0.1861], ["N", 0.8333, 0.1667, 0.1861], ["Ga", 0.0, 0.5, 0.2293], ["Ga", 0.1667, 0.8333, 0.2293], ["Ga", 0.0, 0.0, 0.2293], ["Ga", 0.1667, 0.3333, 0.2293], ["Ga", 0.3333, 0.6667, 0.2293], ["Ga", 0.3333, 0.1667, 0.2293], ["Ga", 0.5, 0.5, 0.2293], ["Ga", 0.6667, 0.8333, 0.2293], ["Ga", 0.5, 0.0, 0.2293], ["Ga", 0.6667, 0.3333, 0.2293], ["Ga", 0.8333, 0.6667, 0.2293], ["Ga", 0.8333, 0.1667, 0.2293], ["N", 0.1667, 0.6667, 0.2435], ["N", 0.3333, 1.0, 0.2435], ["N", 0.1667, 0.1667, 0.2435], ["N", 0.3333, 0.5, 0.2435], ["N", 0.5, 0.8333, 0.2435], ["N", 0.5, 0.3333, 0.2435], ["N", 0.6667, 0.6667, 0.2435], ["N", 0.8333, 1.0, 0.2435], ["N", 0.6667, 0.1667, 0.2435], ["N", 0.8333, 0.5, 0.2435], ["N", 0.0, 0.8333, 0.2435], ["N", 1.0, 0.3333, 0.2435], ["H", 0.3333, 1.0, 0.266], ["H", 0.1667, 0.1667, 0.266], ["H", 0.3333, 0.5, 0.266], ["H", 0.5, 0.8333, 0.266], ["H", 0.6667, 0.6667, 0.266], ["H", 0.6667, 0.1667, 0.266], ["H", 0.8333, 0.5, 0.266], ["H", 0.0, 0.8333, 0.266], ["H", 1.0, 0.3333, 0.266], ["Ti", 0.9038, 0.082, 0.7803], ["O", 0.9927, 0.4814, 0.763], ["O", 0.7105, 0.7347, 0.8572], ["O", 0.2883, 0.4479, 0.8615], ["Ti", 0.4914, 0.8482, 0.6851], ["O", 0.3545, 0.9879, 0.8647], ["O", 0.3126, 0.7233, 0.8513], ["O", 0.8544, 0.2068, 0.9587], ["O", 0.1553, 0.5239, 0.9085], ["O", 0.4751, 0.9431, 0.802], ["O", 0.8648, 0.3256, 0.9092], ["Mg", 0.5124, 0.3326, 0.6807], ["O", 0.1635, 0.0083, 0.9116], ["O", 0.9624, 0.7591, 0.7556], ["Ti", 0.207, 0.5527, 0.8687], ["O", 0.4705, 0.3329, 0.8655], ["Mg", 0.3852, 0.8759, 0.7573], ["O", 0.5029, 0.6588, 0.7046], ["Ti", 0.0522, 0.7443, 0.7857], ["O", 0.3328, 0.8432, 0.9171], ["O", 0.0401, 0.0407, 0.657], ["O", 0.3327, 0.6973, 0.9592], ["O", 0.4802, 0.1749, 0.7072], ["Mg", 0.9909, 0.8234, 0.9344], ["O", 0.7749, 0.7629, 0.7115], ["Ti", 0.5039, 0.3292, 0.9346], ["O", 0.5952, 0.4663, 0.8192], ["O", 0.3407, 0.1655, 0.6604], ["O", 0.6573, 0.1621, 0.7554], ["O", 0.3401, 0.206, 0.9613], ["Ti", 0.8159, 0.634, 0.731], ["O", 0.9931, 0.1475, 0.705], ["Ti", 0.6248, 0.1183, 0.7963], ["O", 0.8582, 0.039, 0.8698], ["Ti", 0.9277, 0.4996, 0.8879], ["Ti", 0.1434, 0.0724, 0.8133], ["O", 0.1976, 0.8548, 0.6624], ["O", 0.489, 0.4939, 0.6616], ["O", 0.9072, 0.6771, 0.8137], ["Ti", 0.6128, 0.468, 0.778], ["O", 0.6059, 0.1623, 0.838], ["O", 0.2064, 0.7239, 0.7723], ["O", 0.9427, 0.6111, 0.7084], ["Ti", 0.436, 0.9026, 0.8427], ["O", 0.1464, 0.144, 0.8561], ["O", 0.7909, 0.1245, 0.8071], ["Ti", 0.3283, 0.9996, 0.903], ["O", 0.6145, 0.4996, 0.913], ["O", 0.931, 0.9687, 0.8138], ["O", 0.2062, 0.5475, 0.7117], ["Ti", 0.1782, 0.5571, 0.7534], ["O", 0.558, 0.7177, 0.9101], ["Mg", 0.6745, 0.1677, 0.9337], ["O", 0.5405, 0.9972, 0.9612], ["O", 0.4522, 0.3422, 0.7586], ["Ti", 0.1676, 0.6744, 0.9364], ["O", 0.8196, 0.143, 0.66], ["Ti", 0.8233, 0.1316, 0.6981], ["Ti", 0.3182, 0.4927, 0.6891], ["Ti", 0.9967, 0.0199, 0.8853], ["O", 0.1453, 0.9162, 0.8031], ["O", 0.6431, 0.7987, 0.6585], ["O", 0.6186, 0.7893, 0.9618], ["O", 0.8059, 0.6465, 0.6572], ["Ti", 0.5111, 0.8484, 0.9375], ["O", 0.191, 0.0404, 0.7063], ["Ti", 0.5132, 0.2706, 0.8296], ["O", 0.5864, 0.2681, 0.7916], ["O", 0.4855, 0.1602, 0.9155], ["O", 0.3694, 0.0433, 0.7588], ["O", 0.646, 0.9802, 0.9128], ["Ti", 0.8297, 0.5051, 0.6763], ["O", 0.4889, 0.7755, 0.7556], ["Ti", 0.8731, 0.8008, 0.8338], ["O", 0.4997, 0.9764, 0.6598], ["Ti", 0.001, 0.3269, 0.935], ["O", 0.5173, 0.4951, 0.9615], ["O", 0.9984, 0.8764, 0.8623], ["O", 0.6578, 0.6353, 0.7606], ["O", 0.6594, 0.9525, 0.7083], ["O", 0.0422, 0.0079, 0.9606], ["Mg", 0.6357, 0.5302, 0.8661], ["O", 0.1933, 0.3456, 0.6612], ["Mg", 0.1612, 0.6738, 0.6841], ["O", 0.6745, 0.5044, 0.7016], ["Mg", 0.7534, 0.1132, 0.8502], ["O", 0.1264, 0.7866, 0.9606], ["O", 0.2937, 0.3449, 0.7106], ["Ti", 0.6356, 0.7864, 0.7405], ["O", 0.812, 0.6921, 0.9582], ["Ti", 0.6543, 0.6627, 0.6808], ["O", 0.357, 0.8625, 0.7081], ["O", 0.7859, 0.9311, 0.7613], ["Mg", 0.2587, 0.3088, 0.7549], ["Ti", 0.1407, 0.1602, 0.6846], ["O", 0.9118, 0.2143, 0.7543], ["O", 0.745, 0.4528, 0.7543], ["Ti", 0.2959, 0.2985, 0.8737], ["Ti", 0.8413, 0.3319, 0.7462], ["O", 0.1111, 0.1552, 0.7812], ["O", 0.8499, 0.8707, 0.9089], ["O", 0.6788, 0.3485, 0.6583], ["O", 0.0326, 0.4879, 0.8562], ["O", 0.593, 0.9171, 0.8575], ["Ti", 0.3149, 0.0126, 0.6878], ["O", 0.3269, 0.2987, 0.9135], ["O", 0.9951, 0.5319, 0.6586], ["O", 0.1426, 0.3051, 0.9607], ["O", 0.6366, 0.3149, 0.9582], ["O", 0.3364, 0.672, 0.6624], ["Ti", 0.4998, 0.1992, 0.7473], ["Ti", 0.1689, 0.1688, 0.9403], ["O", 0.0517, 0.1898, 0.9118], ["O", 0.0204, 0.6659, 0.9114], ["O", 0.8331, 0.3093, 0.7069], ["O", 0.3376, 0.1849, 0.8171], ["Ti", 0.6942, 0.861, 0.8868], ["Ti", 0.6436, 0.645, 0.939], ["O", 0.0426, 0.4941, 0.9589], ["O", 0.7872, 0.4906, 0.871], ["O", 0.2425, 0.4634, 0.7702]]}, "structure_after_r2scan": {"lattice_angstrom": [[9.567, 5.524, 0.0], [-9.567, 5.524, 0.0], [0.0, 0.0, 45.298]], "sites_fractional": [["Ga", 0.0007, 0.503, 0.6189], ["Ga", 0.17, 0.8368, 0.6214], ["Ga", 0.0029, 0.0032, 0.618], ["Ga", 0.1692, 0.3349, 0.6199], ["Ga", 0.3354, 0.6687, 0.6204], ["Ga", 0.3332, 0.1656, 0.6191], ["Ga", 0.4978, 0.499, 0.6197], ["Ga", 0.6658, 0.8311, 0.6185], ["Ga", 0.5014, 0.9987, 0.6191], ["Ga", 0.6681, 0.3336, 0.6179], ["Ga", 0.8323, 0.6669, 0.617], ["Ga", 0.8323, 0.1634, 0.6205], ["N", 0.1693, 0.6697, 0.6059], ["N", 0.3354, 0.0006, 0.6053], ["N", 0.1706, 0.1709, 0.6043], ["N", 0.3337, 0.5024, 0.6055], ["N", 0.5001, 0.8326, 0.6048], ["N", 0.4998, 0.3337, 0.6054], ["N", 0.664, 0.664, 0.6043], ["N", 0.8329, 0.9984, 0.6052], ["N", 0.6677, 0.1658, 0.6055], ["N", 0.8345, 0.5006, 0.6039], ["N", 0.0027, 0.8344, 0.6058], ["N", 0.9996, 0.3329, 0.6068], ["Ga", 0.1676, 0.6677, 0.5627], ["Ga", 0.3335, 0.9999, 0.5624], ["Ga", 0.1678, 0.1679, 0.5619], ["Ga", 0.3335, 0.5006, 0.5625], ["Ga", 0.4996, 0.8329, 0.5621], ["Ga", 0.4997, 0.3336, 0.5623], ["Ga", 0.6657, 0.666, 0.5617], ["Ga", 0.833, 0.9998, 0.5622], ["Ga", 0.6668, 0.1662, 0.5623], ["Ga", 0.8336, 0.5, 0.5615], ["Ga", 0.0012, 0.8337, 0.5623], ["Ga", 1.0, 0.3331, 0.5628], ["N", 0.0, 0.5, 0.5479], ["N", 0.1667, 0.8333, 0.5479], ["N", 0.0, 0.0, 0.5479], ["N", 0.1667, 0.3333, 0.5479], ["N", 0.3333, 0.6667, 0.5479], ["N", 0.3333, 0.1667, 0.5479], ["N", 0.5, 0.5, 0.5479], ["N", 0.6667, 0.8333, 0.5479], ["N", 0.5, 0.0, 0.5479], ["N", 0.6667, 0.3333, 0.5479], ["N", 0.8333, 0.6667, 0.5479], ["N", 0.8333, 0.1667, 0.5479], ["Ga", 0.0, 0.5, 0.5047], ["Ga", 0.1667, 0.8333, 0.5047], ["Ga", 0.0, 0.0, 0.5047], ["Ga", 0.1667, 0.3333, 0.5047], ["Ga", 0.3333, 0.6667, 0.5047], ["Ga", 0.3333, 0.1667, 0.5047], ["Ga", 0.5, 0.5, 0.5047], ["Ga", 0.6667, 0.8333, 0.5047], ["Ga", 0.5, 0.0, 0.5047], ["Ga", 0.6667, 0.3333, 0.5047], ["Ga", 0.8333, 0.6667, 0.5047], ["Ga", 0.8333, 0.1667, 0.5047], ["N", 0.1667, 0.6667, 0.4906], ["N", 0.3333, 1.0, 0.4906], ["N", 0.1667, 0.1667, 0.4906], ["N", 0.3333, 0.5, 0.4906], ["N", 0.5, 0.8333, 0.4906], ["N", 0.5, 0.3333, 0.4906], ["N", 0.6667, 0.6667, 0.4906], ["N", 0.8333, 1.0, 0.4906], ["N", 0.6667, 0.1667, 0.4906], ["N", 0.8333, 0.5, 0.4906], ["N", 0.0, 0.8333, 0.4906], ["N", 1.0, 0.3333, 0.4906], ["Ga", 0.1667, 0.6667, 0.4474], ["Ga", 0.3333, 1.0, 0.4474], ["Ga", 0.1667, 0.1667, 0.4474], ["Ga", 0.3333, 0.5, 0.4474], ["Ga", 0.5, 0.8333, 0.4474], ["Ga", 0.5, 0.3333, 0.4474], ["Ga", 0.6667, 0.6667, 0.4474], ["Ga", 0.8333, 1.0, 0.4474], ["Ga", 0.6667, 0.1667, 0.4474], ["Ga", 0.8333, 0.5, 0.4474], ["Ga", 0.0, 0.8333, 0.4474], ["Ga", 1.0, 0.3333, 0.4474], ["N", 0.0, 0.5, 0.4333], ["N", 0.1667, 0.8333, 0.4333], ["N", 0.0, 0.0, 0.4333], ["N", 0.1667, 0.3333, 0.4333], ["N", 0.3333, 0.6667, 0.4333], ["N", 0.3333, 0.1667, 0.4333], ["N", 0.5, 0.5, 0.4333], ["N", 0.6667, 0.8333, 0.4333], ["N", 0.5, 0.0, 0.4333], ["N", 0.6667, 0.3333, 0.4333], ["N", 0.8333, 0.6667, 0.4333], ["N", 0.8333, 0.1667, 0.4333], ["Ga", 0.0, 0.5, 0.3901], ["Ga", 0.1667, 0.8333, 0.3901], ["Ga", 0.0, 0.0, 0.3901], ["Ga", 0.1667, 0.3333, 0.3901], ["Ga", 0.3333, 0.6667, 0.3901], ["Ga", 0.3333, 0.1667, 0.3901], ["Ga", 0.5, 0.5, 0.3901], ["Ga", 0.6667, 0.8333, 0.3901], ["Ga", 0.5, 0.0, 0.3901], ["Ga", 0.6667, 0.3333, 0.3901], ["Ga", 0.8333, 0.6667, 0.3901], ["Ga", 0.8333, 0.1667, 0.3901], ["N", 0.1667, 0.6667, 0.3759], ["N", 0.3333, 1.0, 0.3759], ["N", 0.1667, 0.1667, 0.3759], ["N", 0.3333, 0.5, 0.3759], ["N", 0.5, 0.8333, 0.3759], ["N", 0.5, 0.3333, 0.3759], ["N", 0.6667, 0.6667, 0.3759], ["N", 0.8333, 1.0, 0.3759], ["N", 0.6667, 0.1667, 0.3759], ["N", 0.8333, 0.5, 0.3759], ["N", 0.0, 0.8333, 0.3759], ["N", 1.0, 0.3333, 0.3759], ["H", 0.3333, 1.0, 0.3534], ["H", 0.1667, 0.1667, 0.3534], ["H", 0.3333, 0.5, 0.3534], ["H", 0.5, 0.8333, 0.3534], ["H", 0.6667, 0.6667, 0.3534], ["H", 0.6667, 0.1667, 0.3534], ["H", 0.8333, 0.5, 0.3534], ["H", 0.0, 0.8333, 0.3534], ["H", 1.0, 0.3333, 0.3534], ["Ga", 0.0032, 0.4989, 0.9994], ["Ga", 0.1621, 0.8285, 0.0001], ["Ga", 0.0027, 0.0002, 0.0002], ["Ga", 0.1651, 0.3319, 0.0011], ["Ga", 0.333, 0.6686, 0.9999], ["Ga", 0.334, 0.1699, 0.0011], ["Ga", 0.4991, 0.4985, 0.0018], ["Ga", 0.6618, 0.83, 0.0013], ["Ga", 0.5017, 0.9993, 0.0009], ["Ga", 0.6633, 0.3324, 0.9983], ["Ga", 0.8308, 0.6685, 0.9988], ["Ga", 0.8339, 0.1685, 0.0], ["N", 0.1659, 0.6649, 0.0148], ["N", 0.3317, 0.999, 0.0126], ["N", 0.1668, 0.167, 0.0153], ["N", 0.3321, 0.5006, 0.0136], ["N", 0.4979, 0.8326, 0.0156], ["N", 0.5014, 0.3335, 0.0152], ["N", 0.6658, 0.6655, 0.0151], ["N", 0.8328, 0.9994, 0.0127], ["N", 0.6676, 0.1691, 0.014], ["N", 0.8337, 0.5003, 0.0115], ["N", 0.9975, 0.8316, 0.0143], ["N", 0.9994, 0.3327, 0.0149], ["Ga", 0.1666, 0.6662, 0.0573], ["Ga", 0.3329, 0.9996, 0.0568], ["Ga", 0.1666, 0.1668, 0.0577], ["Ga", 0.333, 0.5004, 0.0571], ["Ga", 0.4994, 0.8329, 0.0578], ["Ga", 0.5007, 0.3333, 0.0577], ["Ga", 0.6671, 0.6666, 0.0577], ["Ga", 0.8335, 0.0002, 0.0568], ["Ga", 0.667, 0.1676, 0.057], ["Ga", 0.8334, 0.5001, 0.0561], ["Ga", 0.9994, 0.8328, 0.0572], ["Ga", 0.9999, 0.3335, 0.0575], ["N", 0.0, 0.5, 0.0715], ["N", 0.1667, 0.8333, 0.0715], ["N", 0.0, 0.0, 0.0715], ["N", 0.1667, 0.3333, 0.0715], ["N", 0.3333, 0.6667, 0.0715], ["N", 0.3333, 0.1667, 0.0715], ["N", 0.5, 0.5, 0.0715], ["N", 0.6667, 0.8333, 0.0715], ["N", 0.5, 0.0, 0.0715], ["N", 0.6667, 0.3333, 0.0715], ["N", 0.8333, 0.6667, 0.0715], ["N", 0.8333, 0.1667, 0.0715], ["Ga", 0.0, 0.5, 0.1147], ["Ga", 0.1667, 0.8333, 0.1147], ["Ga", 0.0, 0.0, 0.1147], ["Ga", 0.1667, 0.3333, 0.1147], ["Ga", 0.3333, 0.6667, 0.1147], ["Ga", 0.3333, 0.1667, 0.1147], ["Ga", 0.5, 0.5, 0.1147], ["Ga", 0.6667, 0.8333, 0.1147], ["Ga", 0.5, 0.0, 0.1147], ["Ga", 0.6667, 0.3333, 0.1147], ["Ga", 0.8333, 0.6667, 0.1147], ["Ga", 0.8333, 0.1667, 0.1147], ["N", 0.1667, 0.6667, 0.1288], ["N", 0.3333, 1.0, 0.1288], ["N", 0.1667, 0.1667, 0.1288], ["N", 0.3333, 0.5, 0.1288], ["N", 0.5, 0.8333, 0.1288], ["N", 0.5, 0.3333, 0.1288], ["N", 0.6667, 0.6667, 0.1288], ["N", 0.8333, 1.0, 0.1288], ["N", 0.6667, 0.1667, 0.1288], ["N", 0.8333, 0.5, 0.1288], ["N", 0.0, 0.8333, 0.1288], ["N", 1.0, 0.3333, 0.1288], ["Ga", 0.1667, 0.6667, 0.172], ["Ga", 0.3333, 1.0, 0.172], ["Ga", 0.1667, 0.1667, 0.172], ["Ga", 0.3333, 0.5, 0.172], ["Ga", 0.5, 0.8333, 0.172], ["Ga", 0.5, 0.3333, 0.172], ["Ga", 0.6667, 0.6667, 0.172], ["Ga", 0.8333, 1.0, 0.172], ["Ga", 0.6667, 0.1667, 0.172], ["Ga", 0.8333, 0.5, 0.172], ["Ga", 0.0, 0.8333, 0.172], ["Ga", 1.0, 0.3333, 0.172], ["N", 0.0, 0.5, 0.1861], ["N", 0.1667, 0.8333, 0.1861], ["N", 0.0, 0.0, 0.1861], ["N", 0.1667, 0.3333, 0.1861], ["N", 0.3333, 0.6667, 0.1861], ["N", 0.3333, 0.1667, 0.1861], ["N", 0.5, 0.5, 0.1861], ["N", 0.6667, 0.8333, 0.1861], ["N", 0.5, 0.0, 0.1861], ["N", 0.6667, 0.3333, 0.1861], ["N", 0.8333, 0.6667, 0.1861], ["N", 0.8333, 0.1667, 0.1861], ["Ga", 0.0, 0.5, 0.2293], ["Ga", 0.1667, 0.8333, 0.2293], ["Ga", 0.0, 0.0, 0.2293], ["Ga", 0.1667, 0.3333, 0.2293], ["Ga", 0.3333, 0.6667, 0.2293], ["Ga", 0.3333, 0.1667, 0.2293], ["Ga", 0.5, 0.5, 0.2293], ["Ga", 0.6667, 0.8333, 0.2293], ["Ga", 0.5, 0.0, 0.2293], ["Ga", 0.6667, 0.3333, 0.2293], ["Ga", 0.8333, 0.6667, 0.2293], ["Ga", 0.8333, 0.1667, 0.2293], ["N", 0.1667, 0.6667, 0.2435], ["N", 0.3333, 1.0, 0.2435], ["N", 0.1667, 0.1667, 0.2435], ["N", 0.3333, 0.5, 0.2435], ["N", 0.5, 0.8333, 0.2435], ["N", 0.5, 0.3333, 0.2435], ["N", 0.6667, 0.6667, 0.2435], ["N", 0.8333, 1.0, 0.2435], ["N", 0.6667, 0.1667, 0.2435], ["N", 0.8333, 0.5, 0.2435], ["N", 0.0, 0.8333, 0.2435], ["N", 1.0, 0.3333, 0.2435], ["H", 0.3333, 1.0, 0.266], ["H", 0.1667, 0.1667, 0.266], ["H", 0.3333, 0.5, 0.266], ["H", 0.5, 0.8333, 0.266], ["H", 0.6667, 0.6667, 0.266], ["H", 0.6667, 0.1667, 0.266], ["H", 0.8333, 0.5, 0.266], ["H", 0.0, 0.8333, 0.266], ["H", 1.0, 0.3333, 0.266], ["Ti", 0.8849, 0.0695, 0.781], ["O", 0.9774, 0.453, 0.7602], ["O", 0.7047, 0.7316, 0.8577], ["O", 0.2943, 0.4405, 0.8606], ["Ti", 0.4879, 0.8437, 0.6849], ["O", 0.3498, 0.9873, 0.865], ["O", 0.296, 0.7098, 0.8521], ["O", 0.8473, 0.2001, 0.9592], ["O", 0.1587, 0.5208, 0.909], ["O", 0.4536, 0.9369, 0.8035], ["O", 0.8619, 0.3239, 0.9102], ["Mg", 0.5102, 0.3291, 0.6809], ["O", 0.1573, 0.0011, 0.9122], ["O", 0.949, 0.7578, 0.7569], ["Ti", 0.2044, 0.5375, 0.8695], ["O", 0.4908, 0.3382, 0.868], ["Mg", 0.3696, 0.8649, 0.7558], ["O", 0.4961, 0.6541, 0.7045], ["Ti", 0.0574, 0.7671, 0.7863], ["O", 0.3292, 0.8389, 0.917], ["O", 0.0349, 0.0415, 0.6568], ["O", 0.3304, 0.6948, 0.9595], ["O", 0.4741, 0.1695, 0.7072], ["Mg", 0.991, 0.8212, 0.9349], ["O", 0.7675, 0.757, 0.7124], ["Ti", 0.4982, 0.3274, 0.9337], ["O", 0.6034, 0.4641, 0.8184], ["O", 0.3401, 0.1634, 0.6602], ["O", 0.6298, 0.1464, 0.7564], ["O", 0.3386, 0.2091, 0.9611], ["Ti", 0.8067, 0.6282, 0.7323], ["O", 0.9919, 0.148, 0.7056], ["Ti", 0.6049, 0.1094, 0.7977], ["O", 0.8436, 0.033, 0.8708], ["Ti", 0.9293, 0.4952, 0.8882], ["Ti", 0.1311, 0.0826, 0.8154], ["O", 0.1955, 0.8541, 0.6619], ["O", 0.4872, 0.4911, 0.6615], ["O", 0.9228, 0.6891, 0.8151], ["Ti", 0.594, 0.454, 0.7769], ["O", 0.613, 0.1759, 0.8379], ["O", 0.1866, 0.7163, 0.7711], ["O", 0.9331, 0.6051, 0.7098], ["Ti", 0.4178, 0.8884, 0.844], ["O", 0.1201, 0.1415, 0.8578], ["O", 0.7731, 0.1117, 0.8068], ["Ti", 0.3231, 0.9958, 0.9039], ["O", 0.6144, 0.5022, 0.9136], ["O", 0.924, 0.9673, 0.8154], ["O", 0.1988, 0.544, 0.7111], ["Ti", 0.1625, 0.5488, 0.7525], ["O", 0.5476, 0.7139, 0.9106], ["Mg", 0.6675, 0.164, 0.9342], ["O", 0.5347, 0.9953, 0.9612], ["O", 0.4301, 0.3287, 0.7578], ["Ti", 0.1636, 0.6671, 0.9369], ["O", 0.8163, 0.136, 0.6606], ["Ti", 0.8182, 0.123, 0.699], ["Ti", 0.3124, 0.4903, 0.689], ["Ti", 0.9828, 0.0181, 0.8872], ["O", 0.1547, 0.9415, 0.8035], ["O", 0.639, 0.7946, 0.6584], ["O", 0.6172, 0.7903, 0.9619], ["O", 0.8028, 0.6469, 0.6575], ["Ti", 0.504, 0.8449, 0.9378], ["O", 0.1849, 0.04, 0.7054], ["Ti", 0.5166, 0.2789, 0.8314], ["O", 0.5383, 0.2385, 0.7916], ["O", 0.4814, 0.1561, 0.9157], ["O", 0.3349, 0.0203, 0.7556], ["O", 0.6372, 0.9768, 0.9127], ["Ti", 0.8257, 0.5063, 0.6766], ["O", 0.4762, 0.7695, 0.7555], ["Ti", 0.8711, 0.8003, 0.8356], ["O", 0.4987, 0.9723, 0.6596], ["Ti", 0.9941, 0.3171, 0.9359], ["O", 0.5134, 0.4949, 0.9611], ["O", 0.9919, 0.8751, 0.8642], ["O", 0.6393, 0.6207, 0.7598], ["O", 0.6537, 0.9433, 0.7089], ["O", 0.0434, 0.0067, 0.9605], ["Mg", 0.6426, 0.534, 0.869], ["O", 0.1911, 0.3451, 0.6607], ["Mg", 0.1625, 0.6748, 0.6835], ["O", 0.6683, 0.5009, 0.7019], ["Mg", 0.743, 0.1082, 0.8503], ["O", 0.1243, 0.783, 0.9607], ["O", 0.2855, 0.3414, 0.7102], ["Ti", 0.6226, 0.7769, 0.741], ["O", 0.8111, 0.6919, 0.9584], ["Ti", 0.6488, 0.6589, 0.6811], ["O", 0.3503, 0.8557, 0.7074], ["O", 0.7707, 0.9113, 0.7637], ["Mg", 0.241, 0.3033, 0.7541], ["Ti", 0.1368, 0.1608, 0.6843], ["O", 0.8774, 0.1823, 0.752], ["O", 0.7294, 0.44, 0.7556], ["Ti", 0.3006, 0.2862, 0.8682], ["Ti", 0.8173, 0.3111, 0.7459], ["O", 0.0969, 0.1589, 0.7826], ["O", 0.8363, 0.8638, 0.9097], ["O", 0.6773, 0.3498, 0.6582], ["O", 0.0291, 0.4672, 0.8575], ["O", 0.5802, 0.9114, 0.8573], ["Ti", 0.3097, 0.0106, 0.6879], ["O", 0.3184, 0.2803, 0.9102], ["O", 0.9918, 0.5341, 0.6588], ["O", 0.1428, 0.3047, 0.9605], ["O", 0.6313, 0.3131, 0.9576], ["O", 0.3335, 0.6689, 0.662], ["Ti", 0.471, 0.18, 0.7478], ["Ti", 0.1696, 0.1677, 0.9397], ["O", 0.036, 0.1813, 0.9139], ["O", 0.0203, 0.6607, 0.9116], ["O", 0.8158, 0.2944, 0.7069], ["O", 0.3244, 0.2145, 0.827], ["Ti", 0.6824, 0.8559, 0.8871], ["Ti", 0.6423, 0.6474, 0.9394], ["O", 0.0401, 0.4907, 0.9592], ["O", 0.7966, 0.4984, 0.8704], ["O", 0.2344, 0.4622, 0.7692]]}, "definitions": "The barrier for holes is the channel's valence edge less the insulator's, and that for electrons is the insulator's conduction edge less the channel's. By our own rule, the glass's valence edge passes over one filled level for every 20 anions, which in oxides usually puts it 0.2 to 0.7 eV under the highest, and with nitrogen can put it further. Its conduction edge passes over up to as many empty levels that are spread over fewer than ten atoms.", "run_times": ["r²SCAN and HSE06 on the channel's crystal (4 atoms): 11 s on 16 vCPUs (Intel Xeon).", "melt, quench and vibrations of the glass with PET-MAD, 6 runs (112 atoms): 972 to 2,424 s each on 4 vCPUs (AMD EPYC, Intel Xeon).", "r²SCAN relaxation of the glass in the DFT code, 6 runs (112 atoms): 148 to 806 s each on 16 vCPUs (AMD EPYC).", "levels of the glass in the DFT code, once with HSE06 and twice with dielectric-dependent PBE0, 6 runs (112 atoms): 353 to 775 s each on 16 vCPUs (AMD EPYC, Intel Xeon).", "melt and quench of the insulator on the channel with PET-MAD, 10 runs (289 atoms): 907 to 1,509 s each on 16 vCPUs (AMD EPYC, Intel Xeon).", "r²SCAN relaxation of the stack in the DFT code, 10 runs (379 atoms): 307 to 1,224 s each on 16 vCPUs (AMD EPYC, Intel Xeon)."]}